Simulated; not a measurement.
{"film": "amorphous In–Ga–Zn oxide (In:Ga:Zn = 3:1:1)", "defect": "one F in place of an O", "series": "F atoms in place of O in amorphous In–Ga–Zn oxide (In:Ga:Zn = 3:1:1), from site to site", "method": "Plane-wave PAW DFT in our DFT code, at the one k-point (¼, ¼, ¼) and at the film's own fixed lattice. r²SCAN found the structures, with the middle of a smooth cutoff at 330 eV in the searches and then at 540 eV. HSE06, DD-PBE0 and HISS are single points at those structures, at 510 eV. DD-PBE0 has 1/ε∞ = 0.26 of exact exchange, by the film's calculated ε∞, and HISS is a double range-separated hybrid. An even number of electrons was relaxed without spin, and then tested for a lower magnetic state in r²SCAN, but not in the hybrids. \"HSE06, relaxed\" is no single point, but has each structure converged again in HSE06. At each charge DFT relaxed starting structures about the site. Where a first round of those gave a form of the wanted sort, with an even number of electrons, a learned potential proposed more. The lowest form of that sort was taken, which needn't be the lowest in the cell. Where hops were searched, it then settled, step by step, into any lower minimum that it reaches with its charge kept, either over less than 0.2 eV or, if that minimum is no hop away, by a way no higher than its lowest hop. The film wasn't annealed about it. At +1 it's the ion F⁻ at the chosen O's site, or within 2.5 Å of it. At −1, r²SCAN searched for a form that traps two further electrons on metals, of which one lies within 4.2 Å of that site or of the ion. Where there is none, or the level (+1/−1) lies over the conduction edge, it's a shallow donor as far as this search shows, and any such trap is at most metastable. Its starts had the ion at or beside its site, so that form and level are for an ion that has had no time to diffuse away. Parting into a neutral vacancy and a distant ion is often lower, and is estimated apart, where both were calculated. That adds the vacancy's formation energy to that of the added ion that is its cell's lowest in r²SCAN, with no interaction or barrier. Charge 0 wasn't searched, since all three traps of one electron that we tested gave it to the band in a larger cell. A formation energy has the Fermi level at the same method's conduction edge, counts F from ½F₂ and O from ½O₂ at rest, and has Kumagai and Oba's correction for a charge's images. A level (q/q′) is the Fermi level at which those charges' lowest forms tie. Unless they say otherwise, levels are counted from the same method's conduction edge in the perfect cell, with its atoms at rest, so a positive one is in the band. The valence edge is that cell's highest filled level, and a level under it means that the holes would rather be in the band. Two charges' forms may lie at different places, and what is calculated from both then includes the energy of that move. The edges are from a 2×2×2 mesh through Γ. Electrons that spread over more than a quarter of the atoms are the band's, and give no value. Atoms' charges and spins, lengths and harmonic wavenumbers are r²SCAN's, the last with all but the defect's own atoms held. A free energy adds the ideal gases, those atoms' modes and an O₂'s spin states, less the chosen O's three modes for each O of the film that those atoms include or replace, and no other change in the film's vibrations or edges. To see whether the glass itself had relaxed, each of r²SCAN's forms was undone and relaxed, which can miss a gain. A form one hop away wasn't, and may include one. It's the end of a hop that was recorded, and others may end lower. In, Ga and Zn count as bonded to O, F or N within 2.65, 2.35 and 2.5 Å, and to Cl within 0.35 more. Two anions are bonded within 2.1 Å, or 2.3 with Cl. A metal's count of O leaves out an added O₂. Its bond to O is broken or made if it passes that length by 0.15 Å on both sides. Coordinates are in Å from the middle of the defect's anions, or from the O that has most of a lone hole, as are a form's distances to the chosen site and to other forms. The film's change leaves out any atom that is added or taken out, with its bonds.", "film's_making": "The film is modelled by 8 cubic, periodic and stoichiometric cells of 168 atoms, with no surface and no hydrogen of their own. A learned potential cooled each from a melt, at 10 K/ps from 1,900 to 700 K, at no pressure. r²SCAN relaxed the cells to zero pressure, though a cube keeps a shear stress of about 1 GPa, and aged them: it put a vacancy (neutral, and +2) or a proton at each O, or a hydride beside each metal atom, relaxed, undid that and relaxed again, and kept any form that was over 0.04 eV lower with no O–O or metal–metal bond. A wider search can still find lower ones. A sputtered or ALD film isn't made so, and its structure may differ.", "known_errors": "At 30 sites of ten such defects in three compositions, r²SCAN's search was repeated with up to twice the starts and other random shakes. Of their 55 forms, 51 kept their energy within 0.05 eV. The other four differed by 0.3 to 0.5 eV (20 to 35% of r²SCAN's mean gap), two each way, so a search can miss a lower form. The two that fell were among the five traps beside F or Cl, so the level (+1/−1) may well be too high, there by 0.15 eV. In cells four times as large, relaxed again in r²SCAN at the lower cutoff and with no new search, 55 formation energies moved by 0.13 eV, and 39 levels by 0.12 (root mean squares; both about 9% of that gap). Those of charged added O, of two holes and of two trapped electrons moved by up to 0.5. At the same structures, 16 r²SCAN levels differed in VASP by 0.04 eV, and 47 formation energies by 0.08 (root mean squares; 3 and 6% of that gap). From each method's conduction edge, 27 two-electron levels of added O, and of N, F or Cl in an O's place, lay on average 0.60 eV higher in r²SCAN than in the RPA with G₀W₀'s edge, and 0.42 higher in HSE06 (20 and 14% of G₀W₀'s gap). DD-PBE0's and HISS's differed from the RPA's by 2 and 4% of it (root mean squares).", "lab_check": "No energy or level of this defect in an amorphous film was compared with a measurement, so those and their trends with composition are unchecked. In crystals, the enthalpies of making ZnF₂ and GaF₃ from their metals' oxides and F₂, with O₂ given off, were compared with measured ones, at 298 K and with r²SCAN's harmonic modes. HSE06's were 2.5% off (0.05 eV for each F; a root mean square), within our bar of 0.2 eV, r²SCAN's and DD-PBE0's 3%, and HISS's 6%. In crystalline In₂O₃ and ZnO, r²SCAN's search found no form that traps further electrons. That agrees with measured films of In₂O₃ and (Mg,Zn)O, in which F is a shallow donor, though most of their F gives no carrier. HSE06's gap of amorphous InGaZnO₄ is 21% under measured ones, and DD-PBE0's and HISS's are 8 to 9% over.", "cell": {"atoms": "In42 Ga14 Zn14 O98", "side_Å": 13.01, "film's_density_g/cm³": 6.27}, "site": "cell 1, site 124 (In3), an O that was chosen at random, apart from its cell's others", "that_O_in_the_perfect_film": {"its_metals_(and_how_many_O_each_has)": "In at 2.06 Å (5 O), In at 2.06 Å (5 O), In at 2.17 Å (6 O)", "Bader_charge_e": -1.26, "electron's_potential_energy_over_the_mean_at_O_eV": 0.01, "atoms_within_3.5_Å_of_it_xyz": "O 0.00 0.00 0.00; In 1.43 -0.26 -1.46; In -1.78 0.21 -1.03; In 1.19 -0.59 1.71; O 2.75 -0.93 0.14; O 1.59 1.40 2.03; O -0.13 -2.88 -0.89; O -1.38 -1.15 -2.65; O -1.46 2.17 1.96; O 2.64 1.54 -1.18; O -2.88 -1.52 -0.37; Zn -1.65 -2.88 0.22"}, "cell's_gap_eV": {"r²SCAN": 1.2, "HSE06": 2.21, "DD-PBE0": 3.0, "HISS": 3.12, "HSE06, relaxed": 2.32}, "calculated_static_permittivity_in_the_correction": 13.9, "charges": [{"charge": "+1", "starting_structures": "26", "it_is": "a fluoride ion", "its_anions": [{"atom": "F", "its_metals_(and_how_many_O_each_has)": "In at 2.09 Å (4 O), In at 2.18 Å (5 O)", "Bader_charge_e": -0.79}], "from_the_chosen_site_Å": 1.28, "film's_change": {"furthest_move": "O by 2.18 Å", "move_over_0.5_Å": "7 O, 1 In, 2 Zn and 1 Ga", "bonds_broken": "1 In–O, 2 Ga–O and 3 Zn–O", "bonds_made": "4 In–O, 1 Ga–O and 1 Zn–O"}, "atoms_within_3.5_Å_xyz": "F 0.00 0.00 0.00; In -1.95 -0.62 -0.39; In 1.58 -1.27 -0.80; O 2.53 0.64 -0.45; O -1.62 -1.58 1.53; In 1.86 1.64 1.32; O 1.10 -0.16 -2.62; O 1.03 0.37 2.69; O 1.83 -2.00 1.12; O -2.13 0.80 -1.92; In 0.38 -1.57 2.51; O -1.89 -2.18 -1.79; O -1.81 1.30 2.64; In -0.59 1.22 -3.19", "its_own_atoms'_wavenumbers_cm⁻¹": [438, 261, 195], "formation_energy_eV": {"r²SCAN": -1.77, "HSE06": -1.72, "DD-PBE0": -1.4, "HISS": -1.63, "HSE06, relaxed": -1.7}, "of_which_the_images'_correction_in_r²SCAN_eV": 0.12, "to_add_for_a_free_energy_eV": {"against": "1 bar of F₂ and 0.2 bar of O₂"}}, {"charge": "−1", "starting_structures": "40, of which 20 shared their charge with a band, or had no bond to hold it", "it_is": "a fluoride ion, with two electrons trapped near it", "its_anions": [{"atom": "F", "its_metals_(and_how_many_O_each_has)": "Zn at 2.02 Å (3 O), In at 2.11 Å (5 O)", "Bader_charge_e": -0.81}], "trapped_electrons": {"of_the_highest_filled_level": "In with 4 O has 21% (and gains 0.57 e), In with 4 O has 18% (and gains 0.49 e)", "closest_of_those_metals": "In–In at 2.78 Å, against 3.27 in the perfect film"}, "from_the_chosen_site_Å": 1.45, "film's_change": {"furthest_move": "Zn by 0.56 Å", "move_over_0.5_Å": "1 Zn", "bonds_broken": "1 Zn–O"}, "atoms_within_3.5_Å_xyz": "F 0.00 0.00 0.00; Zn -0.92 -1.66 -0.69; In 1.93 0.14 0.83; O 0.67 0.02 2.66; In -1.10 1.09 -2.27; O -2.35 -0.64 -1.49; O 1.83 2.16 0.65; O -0.71 -2.65 0.97; O -2.50 -0.28 1.50; O 0.28 -2.11 -2.05; In -1.06 -1.29 2.58; In 1.64 0.71 -2.50; O -1.02 2.93 0.80; In -2.67 1.73 0.75; O 3.13 -0.16 -0.98; O 2.32 -1.98 1.28", "its_own_atoms'_wavenumbers_cm⁻¹": [422, 228, 181], "trapped_electrons'_Kohn–Sham_level_from_the_conduction_edge_eV": {"r²SCAN": -0.38, "HSE06": -0.96, "DD-PBE0": -1.69, "HISS": -1.5, "HSE06, relaxed": -1.08}, "formation_energy_eV": {"r²SCAN": -0.29, "HSE06": -0.56, "DD-PBE0": -0.9, "HISS": -0.96, "HSE06, relaxed": -0.58}, "of_which_the_images'_correction_in_r²SCAN_eV": 0.07, "to_add_for_a_free_energy_eV": {"against": "1 bar of F₂ and 0.2 bar of O₂", "100 °C": -0.06}}], "between_the_charges'_forms_in_r²SCAN_Å": {"+1 and −1": 2.7}, "levels_from_the_conduction_edge_eV": {"(+1/−1)": {"r²SCAN": 0.74, "HSE06": 0.58, "DD-PBE0": 0.25, "HISS": 0.34, "HSE06, relaxed": 0.56}}, "stablest_of_these_charges_at_the_conduction_edge,_before_any_hop": {"r²SCAN": "+1", "HSE06": "+1", "DD-PBE0": "+1", "HISS": "+1", "HSE06, relaxed": "+1"}, "those_methods_agree_on_it": true, "formation_energy_of_this_site's_bare_vacancy,_before_any_settling_elsewhere,_by_charge_eV": {"+2": {"r²SCAN": 3.06, "HSE06": 3.08, "DD-PBE0": 3.76, "HISS": 3.88}, "0": {"r²SCAN": 2.82, "HSE06": 2.52, "DD-PBE0": 2.54, "HISS": 2.8, "HSE06, relaxed": 2.53}}, "if_it_parts_into_that_vacancy_and_a_distant_ion": {"added_ions_compared_in_this_cell": 2, "formation_energy_of_the_lowest_at_−1_eV": {"r²SCAN": -3.09, "HSE06": -3.11, "DD-PBE0": -3.49, "HISS": -3.92, "HSE06, relaxed": -3.13}, "its_sum_with_the_neutral_vacancy's_eV": {"r²SCAN": -0.27, "HSE06": -0.59, "DD-PBE0": -0.94, "HISS": -1.12, "HSE06, relaxed": -0.6}, "that_sum_over_the_searched_form_at_−1_eV": {"r²SCAN": 0.02, "HSE06": -0.03, "DD-PBE0": -0.04, "HISS": -0.16, "HSE06, relaxed": -0.02}, "level_(+1/−1)_with_that_sum,_from_the_conduction_edge_eV": {"r²SCAN": 0.75, "HSE06": 0.57, "DD-PBE0": 0.23, "HISS": 0.25, "HSE06, relaxed": 0.55}}, "notes": ["At charge +1, this is the form into which it settled while its hops were searched, 0.49 eV under the first search's lowest in r²SCAN. ", "At charge −1, in r²SCAN, the highest filled level lies within 0.55 eV of the conduction edge, so in a larger cell the band may take its electrons.", "At charge +1, it settled outside the places or the bonding that were searched, and the values are for where it went.", "At charge +1, the film doesn't go back once the defect is undone, but in r²SCAN stays 0.12 eV over where it began.", "In r²SCAN, HSE06, DD-PBE0, HISS and relaxed HSE06 it's a shallow donor here, unless the ion can leave its site behind, and this form at −1 is at most metastable."], "note_on_the_runs": "A run of rough relaxations has up to four, with the time of all and the steps of the longest.", "run_times": ["rough r²SCAN relaxations of a search, in our DFT code, 40 runs (168 atoms): 110 to 3,348 s each on 4 vCPUs (AMD EPYC, AMD EPYC 9755, Intel Xeon).", "relaxations with a learned potential, and not DFT (168 atoms): 6 s on one shared H100.", "r²SCAN relaxation and single point, in our DFT code, 4 runs (168 atoms): 171 to 399 s each on 8 vCPUs (AMD EPYC, AMD EPYC 9755, Intel Xeon).", "single points in HSE06, DD-PBE0, HISS, with the search for lower states, in our DFT code, 3 runs (168 atoms): 40 to 64 s each on one H100.", "HSE06 relaxation and single point, in our DFT code, 3 runs (168 atoms): 22 to 36 s each on one H100.", "r²SCAN force constants by finite differences, in our DFT code, 4 runs (168 atoms): 172 to 353 s each on 8 vCPUs (AMD EPYC, AMD EPYC 9755).", "the molecule F₂ in each method, with its modes, in our DFT code (2 atoms): 148 s on 8 vCPUs (AMD EPYC).", "the molecule O₂ in each method, in our DFT code (2 atoms): 46 s on one H200.", "rough r²SCAN relaxations of a search, in our DFT code (168 atoms): 60 s on 8 vCPUs (AMD EPYC).", "r²SCAN relaxation and single point, in our DFT code (168 atoms): 18 s on one H200.", "single points in HSE06, DD-PBE0, HISS, with the search for lower states, in our DFT code (168 atoms): 39 s on one H200.", "HSE06 relaxation and single point, in our DFT code (168 atoms): 21 s on one H200.", "single points in r²SCAN, HSE06, DD-PBE0, HISS, with the search for lower states, in our DFT code (168 atoms): 128 s on one H200.", "single points in HSE06, with the search for lower states, in our DFT code (168 atoms): 41 s on one H200."]}